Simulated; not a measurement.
{"material": "Hf₃Rh₅ on InP(001)", "family": "metallic compounds on III–V and II–VI semiconductors", "design": {"semiconductor": "InP", "face": "(001)", "contact": "Hf3Rh5"}, "name": "Hf₃Rh₅ on InP(001)", "semiconductor": "InP", "semiconductor_face": "(001)", "contact": "Hf3Rh5", "contact_structure": "relaxed from COD 1523697", "contact_space_group": "Pbam", "spin": "none, so any magnetic order is left out", "terminating_element": null, "segregated_element": null, "method": "Periodic cells of alternating semiconductor and contact, each with two interfaces and its own orientation of the contact, which takes the strain. The learned potential PET-MAD chose each cell's endings and arrangement. Our DFT code then relaxed all but the semiconductor's middle in r²SCAN (PAW, 480 eV). A barrier joins r²SCAN's Fermi level to the bulk's HSE06 band edges through the electrostatic potential in that middle, with spin–orbit coupling in the valence edge. It and the interface energy are means of the cell's two interfaces. The interface energy is against the bulk semiconductor and the strained contact, whose strain energy is the learned potential's, at the chemical potentials given, which are in the middle of any range that is left free, and against the pure element for any added atoms. That with no reservoir has each cell at the potentials that favour it least, of those that the two crystals allow. A relaxation has settled once its forces are under 0.12 eV/Å and the next step promises under 0.03 eV, or once they are under 0.35 eV/Å and two steps have gained under 0.03 eV.", "check_against_measurements": {"summary": "This method failed its comparison with measurements on such contacts. Against 47 published barriers of cleanly laid contacts on III–V crystals, nearly all pure metals and two on an antimony-covered face, it was 0.30 eV off (root mean square), and 0.19 eV too low on average. The difference between two contacts on one crystal was 0.22 eV off, which is worse than the 0.17 eV of predicting none, though the difference between two semiconductors under one metal did beat that. These compounds, the ordered alloys and interface energies are unchecked. So these values are this method's, and aren't known to be a real contact's.", "properties": {}}, "notes": ["every interface is clean and at 0 K; the search lets the outer 3 to 4 Å of each crystal mix, which for a reactive metal can take up most or all of the contact, as that may be only 11 Å thick", "the search is short and can miss the lowest arrangement, and the barriers have no image lowering or band bending", "the k-mesh is shifted to leave out the zone's centre, so states at a band's very edge aren't sampled; a negative barrier means that the Fermi level lies in the band, and its size is rough", "VASP supplied the band edges' small steps from the k-mesh to the true extrema, and the spin–orbit shift"], "caution": "Some of these results are doubtful; see the notes after them.", "electron_barrier_eV": 0.34, "hole_barrier_eV": 1.0, "hse06_band_gap_eV": 1.34, "interface_energy_J_per_m2": 0.46, "interface_energy_with_no_reservoir_J_per_m2": 0.93, "values_are": "means over the cells", "cells_without_a_result": 0, "barrier_standard_error_eV": 0.1, "barrier_standard_error_is": "from the 0.14 eV by which such a contact's cells usually scatter", "chemical_potentials_against_the_elements_eV": {"In": -0.38, "P": -0.38, "Hf": -1.26, "Rh": -0.76}, "cells": [{"contact_face": "(110)", "contact_strains_percent": [2.8, -2.1], "area_angstrom2": 104.6, "formula": "Hf32In48P55Rh61", "electron_barrier_eV": 0.28, "hole_barrier_eV": 1.05, "interface_energy_J_per_m2": 0.44, "k_mesh": [4, 2, 1], "largest_force_eV_per_angstrom": 0.04, "relaxation_settled": true, "thickest_mixed_layer_angstrom": 2.7, "contact_atoms": 93, "contact_atoms_over_3.6_angstrom_from_the_semiconductors": 48, "structure_from_the_learned_potential": {"lattice_angstrom": [[8.349, 0.0, 0.0], [0.0, 12.523, 0.0], [4.068, 1.281, 39.248]], "species": ["Rh", "Rh", "Rh", "Rh", "Rh", "Hf", "Rh", "Rh", "Hf", "Hf", "Hf", "P", "Rh", "Rh", "Rh", "P", "Rh", "Hf", "Hf", "P", "Rh", "Rh", "Rh", "Rh", "Rh", "Rh", "P", "P", "P", "P", "In", "In", "In", "In", "In", "In", "P", "P", "P", "P", "P", "P", "In", "In", "In", "In", "In", "In", "P", "P", "P", "P", "P", "P", "In", "In", "In", "In", "In", "In", "P", "P", "P", "P", "P", "P", "In", "In", "In", "In", "In", "In", "P", "P", "P", "P", "P", "P", "In", "In", "In", "In", "In", "In", "P", "P", "P", "P", "P", "P", "In", "In", "In", "In", "In", "In", "P", "P", "P", "P", "P", "P", "In", "In", "In", "In", "In", "In", "P", "P", "P", "P", "P", "P", "In", "In", "In", "In", "In", "In", "P", "P", "P", "P", "P", "P", "Rh", "Rh", "Rh", "Rh", "Hf", "Hf", "Rh", "Rh", "Rh", "Rh", "Hf", "Hf", "Rh", "Rh", "Rh", "Hf", "Hf", "Rh", "Rh", "Rh", "Rh", "Rh", "Hf", "Hf", "Rh", "Rh", "Rh", "Rh", "Hf", "Hf", "Hf", "Hf", "Rh", "Rh", "Rh", "Rh", "Hf", "Hf", "Rh", "Rh", "Rh", "Rh", "Hf", "Hf", "Rh", "Rh", "Rh", "Rh", "Hf", "Hf", "Rh", "Rh", "Rh", "Rh", "Hf", "Hf", "Rh", "Rh", "Rh", "Rh", "Hf", "Hf", "Hf", "Hf", "Rh", "Rh", "Rh", "Rh", "Hf", "Hf"], "cartesian_positions_angstrom": [[2.013, 2.066, -15.824], [6.57, 2.141, -15.771], [4.252, 6.816, -15.586], [0.142, 6.829, -15.532], [0.172, 4.002, -14.847], [2.255, 8.392, -14.76], [0.05, 9.95, -14.73], [4.292, 10.183, -14.663], [6.274, 8.268, -14.602], [6.145, 12.235, -14.576], [2.359, 12.21, -14.589], [4.172, 4.338, -14.579], [4.29, 1.908, -14.23], [0.078, 1.307, -13.82], [2.408, 5.711, -13.756], [7.607, 5.832, -13.599], [5.396, 5.817, -13.291], [6.409, 3.22, -13.253], [2.113, 3.058, -13.233], [0.066, 11.62, -13.126], [0.461, 7.636, -12.868], [4.084, 8.086, -12.8], [6.458, 10.254, -12.718], [4.21, 12.148, -12.666], [1.983, 10.235, -12.699], [0.394, 4.722, -12.016], [4.229, 1.777, -11.876], [4.207, 10.072, -11.772], [0.02, 2.372, -11.673], [0.022, 9.45, -11.61], [2.286, 6.619, -11.06], [5.758, 6.374, -10.713], [6.215, 2.124, -10.162], [2.183, 2.135, -10.144], [6.234, 10.351, -10.042], [2.091, 10.388, -10.028], [2.101, 4.432, -9.085], [6.212, 4.355, -8.961], [2.133, 8.171, -8.861], [6.242, 8.15, -8.836], [6.287, 12.529, -8.765], [2.092, 0.026, -8.747], [4.19, 12.536, -7.283], [4.122, 4.237, -7.463], [4.17, 8.282, -7.35], [0.008, 12.547, -7.264], [0.029, 4.254, -7.531], [0.029, 8.253, -7.409], [4.171, 2.148, -5.927], [4.172, 6.228, -5.869], [4.179, 10.403, -5.906], [0.003, 2.178, -5.941], [0.004, 6.221, -5.893], [0.002, 10.382, -5.928], [6.262, 10.436, -4.428], [6.262, 2.087, -4.428], [6.262, 6.262, -4.428], [2.087, 10.436, -4.428], [2.087, 2.087, -4.428], [2.087, 6.262, -4.428], [6.262, 0.0, -2.952], [6.262, 4.174, -2.952], [6.262, 8.349, -2.952], [2.087, 0.0, -2.952], [2.087, 4.174, -2.952], [2.087, 8.349, -2.952], [0.0, 8.349, -1.476], [0.0, 12.524, -1.476], [0.0, 4.174, -1.476], [4.174, 8.349, -1.476], [4.174, 12.524, -1.476], [4.174, 4.174, -1.476], [0.0, 10.436, 0.0], [0.0, 2.087, 0.0], [0.0, 6.262, 0.0], [4.174, 10.436, 0.0], [4.174, 2.087, 0.0], [4.174, 6.262, 0.0], [2.087, 6.262, 1.476], [2.087, 10.436, 1.476], [2.087, 2.087, 1.476], [6.262, 6.262, 1.476], [6.262, 10.436, 1.476], [6.262, 2.087, 1.476], [2.087, 8.349, 2.952], [2.087, 0.0, 2.952], [2.087, 4.174, 2.952], [6.262, 8.349, 2.952], [6.262, 0.0, 2.952], [6.262, 4.174, 2.952], [4.174, 4.174, 4.428], [4.174, 8.349, 4.428], [4.174, 12.524, 4.428], [0.0, 4.174, 4.428], [0.0, 8.349, 4.428], [0.0, 0.0, 4.428], [4.174, 6.271, 5.895], [4.174, 10.435, 5.901], [4.177, 2.082, 5.944], [-0.001, 6.272, 5.895], [-0.001, 10.426, 5.91], [0.002, 2.077, 5.937], [6.268, 2.09, 7.428], [6.26, 6.297, 7.354], [6.254, 10.398, 7.365], [2.084, 2.089, 7.427], [2.086, 6.297, 7.352], [2.092, 10.4, 7.363], [6.288, 4.238, 8.84], [2.068, 4.238, 8.838], [2.083, 12.458, 8.883], [6.269, 12.458, 8.884], [2.134, 8.347, 8.889], [6.198, 8.345, 8.894], [4.176, 4.139, 10.261], [8.341, 8.458, 10.289], [4.175, 12.295, 10.356], [0.003, 4.344, 10.364], [0.002, 12.454, 10.384], [4.16, 8.189, 10.531], [4.18, 1.996, 11.64], [0.005, 2.19, 11.72], [0.006, 6.335, 12.145], [0.006, 10.984, 12.568], [4.181, 10.942, 12.59], [4.178, 5.147, 12.67], [2.233, 6.543, 12.678], [6.128, 6.539, 12.681], [0.008, 8.663, 12.894], [4.182, 8.708, 13.032], [2.083, 1.135, 13.094], [6.27, 1.135, 13.094], [2.083, 10.828, 13.563], [6.278, 10.828, 13.563], [4.175, 2.858, 13.841], [0.001, 2.698, 13.979], [2.082, 4.505, 14.508], [6.274, 4.506, 14.51], [0.006, 6.279, 14.528], [4.178, 0.071, 14.566], [0.004, 0.041, 14.607], [6.271, 8.225, 14.684], [2.093, 8.227, 14.682], [4.18, 6.414, 14.737], [0.005, 9.857, 15.424], [4.181, 9.875, 15.476], [6.247, 1.939, 15.596], [2.109, 1.94, 15.595], [6.26, 11.588, 16.13], [2.098, 11.589, 16.128], [4.175, 4.039, 16.352], [0.003, 4.047, 16.315], [6.279, 6.092, 16.686], [2.082, 6.088, 16.684], [4.177, 7.69, 17.135], [0.008, 7.665, 17.078], [4.177, 1.404, 17.095], [0.004, 1.417, 17.126], [6.278, 9.237, 17.487], [2.08, 9.242, 17.482], [4.176, 11.3, 17.884], [0.003, 11.304, 17.85], [6.294, 3.769, 18.068], [2.059, 3.772, 18.078], [6.26, 0.842, 18.565], [2.093, 0.845, 18.567], [4.176, 5.513, 18.769], [0.005, 5.499, 18.746], [6.272, 7.139, 19.509], [2.086, 7.138, 19.518], [4.166, 8.997, 19.588], [0.014, 9.007, 19.572], [4.175, 2.73, 19.511], [0.005, 2.729, 19.669], [6.278, 10.863, 19.64], [2.074, 10.867, 19.633], [4.167, 12.485, 20.435], [0.002, 12.491, 20.411], [6.365, 4.632, 20.608], [1.992, 4.652, 20.635], [6.205, 1.664, 21.127], [2.143, 1.668, 21.132], [4.142, 6.74, 21.327], [0.026, 6.709, 21.25], [6.273, 8.766, 21.662], [2.078, 8.71, 21.735], [4.148, 10.311, 22.038], [0.024, 10.329, 22.072], [4.173, 4.102, 21.852], [0.013, 4.037, 22.238], [6.263, 11.833, 22.487], [2.074, 11.849, 22.517], [4.156, 1.291, 22.968], [-0.002, 1.393, 22.827], [6.278, 6.365, 22.898], [2.057, 6.383, 23.085]]}, "structure_relaxed_in_r2scan": {"lattice_angstrom": [[8.349, 0.0, 0.0], [0.0, 12.523, 0.0], [4.069, 1.263, 39.249]], "species": ["Rh", "Rh", "Rh", "Rh", "Rh", "Hf", "Rh", "Rh", "Hf", "Hf", "Hf", "P", "Rh", "Rh", "Rh", "P", "Rh", "Hf", "Hf", "P", "Rh", "Rh", "Rh", "Rh", "Rh", "Rh", "P", "P", "P", "P", "In", "In", "In", "In", "In", "In", "P", "P", "P", "P", "P", "P", "In", "In", "In", "In", "In", "In", "P", "P", "P", "P", "P", "P", "In", "In", "In", "In", "In", "In", "P", "P", "P", "P", "P", "P", "In", "In", "In", "In", "In", "In", "P", "P", "P", "P", "P", "P", "In", "In", "In", "In", "In", "In", "P", "P", "P", "P", "P", "P", "In", "In", "In", "In", "In", "In", "P", "P", "P", "P", "P", "P", "In", "In", "In", "In", "In", "In", "P", "P", "P", "P", "P", "P", "In", "In", "In", "In", "In", "In", "P", "P", "P", "P", "P", "P", "Rh", "Rh", "Rh", "Rh", "Hf", "Hf", "Rh", "Rh", "Rh", "Rh", "Hf", "Hf", "Rh", "Rh", "Rh", "Hf", "Hf", "Rh", "Rh", "Rh", "Rh", "Rh", "Hf", "Hf", "Rh", "Rh", "Rh", "Rh", "Hf", "Hf", "Hf", "Hf", "Rh", "Rh", "Rh", "Rh", "Hf", "Hf", "Rh", "Rh", "Rh", "Rh", "Hf", "Hf", "Rh", "Rh", "Rh", "Rh", "Hf", "Hf", "Rh", "Rh", "Rh", "Rh", "Hf", "Hf", "Rh", "Rh", "Rh", "Rh", "Hf", "Hf", "Hf", "Hf", "Rh", "Rh", "Rh", "Rh", "Hf", "Hf"], "cartesian_positions_angstrom": [[2.013, 2.053, -15.809], [6.583, 2.121, -15.759], [4.228, 6.835, -15.621], [0.172, 6.795, -15.55], [0.19, 3.981, -14.892], [2.253, 8.41, -14.786], [0.071, 9.988, -14.749], [4.306, 10.174, -14.682], [6.289, 8.252, -14.681], [6.18, 12.202, -14.546], [2.36, 12.195, -14.552], [4.14, 4.257, -14.632], [4.292, 1.878, -14.167], [0.085, 1.279, -13.799], [2.396, 5.732, -13.795], [7.616, 5.784, -13.632], [5.389, 5.749, -13.367], [6.436, 3.191, -13.264], [2.09, 3.07, -13.22], [0.078, 11.588, -13.095], [0.358, 7.71, -12.923], [4.135, 8.085, -12.841], [6.473, 10.134, -12.695], [4.245, 12.1, -12.648], [2.021, 10.187, -12.693], [0.431, 4.814, -11.976], [4.201, 1.725, -11.845], [4.222, 10.045, -11.704], [0.005, 2.451, -11.638], [0.069, 9.474, -11.556], [2.255, 6.754, -11.125], [5.744, 6.424, -10.792], [6.185, 2.146, -10.154], [2.162, 2.145, -10.137], [6.219, 10.375, -10.02], [2.17, 10.402, -10.002], [2.065, 4.445, -9.091], [6.182, 4.384, -8.972], [2.147, 8.166, -8.86], [6.276, 8.154, -8.855], [6.287, 12.55, -8.76], [2.094, 0.037, -8.741], [4.193, 12.544, -7.275], [4.096, 4.247, -7.483], [4.204, 8.275, -7.365], [0.008, 12.546, -7.256], [0.0, 4.25, -7.549], [0.042, 8.249, -7.41], [4.168, 2.164, -5.919], [4.171, 6.231, -5.867], [4.179, 10.399, -5.906], [-0.002, 2.183, -5.933], [0.002, 6.217, -5.889], [0.002, 10.379, -5.92], [6.262, 10.436, -4.428], [6.262, 2.087, -4.428], [6.262, 6.262, -4.428], [2.087, 10.436, -4.428], [2.087, 2.087, -4.428], [2.087, 6.262, -4.428], [6.262, 0.0, -2.952], [6.262, 4.174, -2.952], [6.262, 8.349, -2.952], [2.087, 0.0, -2.952], [2.087, 4.174, -2.952], [2.087, 8.349, -2.952], [0.0, 8.349, -1.476], [0.0, 12.524, -1.476], [0.0, 4.174, -1.476], [4.174, 8.349, -1.476], [4.174, 12.524, -1.476], [4.174, 4.174, -1.476], [0.0, 10.436, 0.0], [0.0, 2.087, 0.0], [0.0, 6.262, 0.0], [4.174, 10.436, 0.0], [4.174, 2.087, 0.0], [4.174, 6.262, 0.0], [2.087, 6.262, 1.476], [2.087, 10.436, 1.476], [2.087, 2.087, 1.476], [6.262, 6.262, 1.476], [6.262, 10.436, 1.476], [6.262, 2.087, 1.476], [2.087, 8.349, 2.952], [2.087, 0.0, 2.952], [2.087, 4.174, 2.952], [6.262, 8.349, 2.952], [6.262, 0.0, 2.952], [6.262, 4.174, 2.952], [4.174, 4.174, 4.428], [4.174, 8.349, 4.428], [4.174, 12.524, 4.428], [0.0, 4.174, 4.428], [0.0, 8.349, 4.428], [0.0, 0.0, 4.428], [4.174, 6.277, 5.894], [4.174, 10.437, 5.894], [4.176, 2.085, 5.936], [-0.001, 6.277, 5.895], [-0.001, 10.428, 5.903], [0.001, 2.081, 5.931], [6.267, 2.093, 7.43], [6.261, 6.321, 7.36], [6.255, 10.413, 7.366], [2.085, 2.094, 7.43], [2.086, 6.32, 7.359], [2.092, 10.415, 7.365], [6.28, 4.253, 8.829], [2.072, 4.253, 8.829], [2.086, 12.47, 8.886], [6.269, 12.469, 8.886], [2.134, 8.37, 8.907], [6.2, 8.369, 8.91], [4.176, 4.119, 10.252], [8.341, 8.472, 10.323], [4.178, 12.283, 10.372], [0.002, 4.347, 10.34], [0.004, 12.453, 10.393], [4.162, 8.143, 10.565], [4.18, 2.003, 11.643], [0.005, 2.207, 11.698], [0.008, 6.331, 12.169], [0.006, 10.99, 12.586], [4.181, 10.948, 12.609], [4.181, 5.165, 12.681], [2.227, 6.556, 12.709], [6.139, 6.555, 12.71], [0.005, 8.64, 12.942], [4.182, 8.7, 13.063], [2.067, 1.143, 13.079], [6.293, 1.143, 13.079], [2.083, 10.776, 13.616], [6.278, 10.776, 13.616], [4.181, 2.89, 13.828], [0.005, 2.75, 13.963], [2.064, 4.477, 14.478], [6.297, 4.477, 14.479], [0.009, 6.293, 14.571], [4.179, 0.071, 14.532], [0.006, 0.026, 14.56], [6.254, 8.238, 14.737], [2.109, 8.238, 14.736], [4.183, 6.416, 14.732], [0.006, 9.874, 15.464], [4.183, 9.908, 15.512], [6.246, 1.935, 15.58], [2.113, 1.936, 15.578], [6.266, 11.61, 16.158], [2.095, 11.612, 16.156], [4.178, 4.02, 16.334], [0.007, 4.045, 16.336], [6.266, 6.074, 16.682], [2.097, 6.075, 16.683], [4.181, 7.698, 17.16], [0.007, 7.655, 17.1], [4.179, 1.399, 17.101], [0.006, 1.424, 17.116], [6.282, 9.24, 17.492], [2.081, 9.244, 17.483], [4.179, 11.308, 17.887], [0.006, 11.304, 17.86], [6.282, 3.737, 18.055], [2.079, 3.738, 18.065], [6.27, 0.826, 18.59], [2.088, 0.825, 18.59], [4.179, 5.48, 18.748], [0.007, 5.478, 18.718], [6.278, 7.103, 19.501], [2.082, 7.112, 19.502], [4.172, 8.989, 19.575], [0.012, 8.999, 19.577], [4.178, 2.695, 19.523], [0.006, 2.707, 19.64], [6.283, 10.856, 19.661], [2.075, 10.853, 19.654], [4.174, 12.461, 20.45], [0.008, 12.486, 20.431], [6.382, 4.594, 20.588], [1.976, 4.611, 20.604], [6.218, 1.66, 21.151], [2.14, 1.654, 21.152], [4.149, 6.718, 21.281], [0.037, 6.678, 21.222], [6.278, 8.74, 21.639], [2.075, 8.692, 21.699], [4.162, 10.251, 22.022], [0.018, 10.334, 22.066], [4.171, 4.106, 21.818], [0.02, 3.997, 22.288], [6.259, 11.832, 22.496], [2.092, 11.822, 22.51], [4.16, 1.263, 22.989], [0.012, 1.351, 22.874], [6.306, 6.322, 22.874], [2.037, 6.35, 23.074]]}}, {"contact_face": "(010)", "contact_strains_percent": [5.8, 3.8], "area_angstrom2": 104.6, "formula": "Hf50In48P55Rh85", "electron_barrier_eV": 0.39, "hole_barrier_eV": 0.95, "interface_energy_J_per_m2": 0.48, "k_mesh": [4, 2, 1], "largest_force_eV_per_angstrom": 0.086, "relaxation_settled": true, "thickest_mixed_layer_angstrom": 1.4, "contact_atoms": 135, "contact_atoms_over_3.6_angstrom_from_the_semiconductors": 97, "structure_from_the_learned_potential": {"lattice_angstrom": [[4.174, 4.174, 0.0], [-12.523, 12.523, 0.0], [-0.648, 1.327, 46.453]], "species": ["Rh", "Rh", "Rh", "Rh", "Rh", "Rh", "Rh", "Rh", "Hf", "Hf", "Hf", "Hf", "P", "Rh", "Rh", "Rh", "Hf", "Hf", "Rh", "Rh", "P", "Rh", "Rh", "Rh", "P", "P", "P", "P", "In", "In", "In", "In", "In", "In", "P", "P", "P", "P", "P", "P", "In", "In", "In", "In", "In", "In", "P", "P", "P", "P", "P", "P", "In", "In", "In", "In", "In", "In", "P", "P", "P", "P", "P", "P", "In", "In", "In", "In", "In", "In", "P", "P", "P", "P", "P", "P", "In", "In", "In", "In", "In", "In", "P", "P", "P", "P", "P", "P", "In", "In", "In", "In", "In", "In", "P", "P", "P", "P", "P", "P", "In", "In", "In", "In", "In", "In", "P", "P", "P", "P", "P", "P", "In", "In", "In", "In", "In", "In", "P", "Rh", "P", "P", "P", "P", "P", "Rh", "Hf", "Hf", "Rh", "Rh", "Rh", "P", "Hf", "Hf", "Rh", "Rh", "Rh", "Rh", "Hf", "Hf", "Hf", "Hf", "Rh", "Rh", "Rh", "Rh", "Rh", "Rh", "Rh", "Rh", "Hf", "Hf", "Hf", "Hf", "Rh", "Rh", "Rh", "Rh", "Hf", "Hf", "Hf", "Hf", "Rh", "Rh", "Rh", "Rh", "Rh", "Rh", "Rh", "Rh", "Hf", "Hf", "Hf", "Hf", "Rh", "Rh", "Rh", "Rh", "Rh", "Rh", "Rh", "Rh", "Hf", "Hf", "Hf", "Hf", "Rh", "Rh", "Rh", "Rh", "Hf", "Hf", "Hf", "Hf", "Rh", "Rh", "Rh", "Rh", "Rh", "Rh", "Rh", "Rh", "Hf", "Hf", "Hf", "Hf", "Rh", "Rh", "Rh", "Rh", "Rh", "Rh", "Rh", "Rh", "Hf", "Hf", "Hf", "Hf", "Rh", "Rh", "Rh", "Rh", "Hf", "Hf", "Hf", "Hf", "Rh", "Rh", "Rh", "Rh", "Rh", "Rh", "Rh", "Rh", "Hf", "Hf", "Hf", "Hf"], "cartesian_positions_angstrom": [[-2.406, 4.131, -15.304], [-8.637, 10.325, -15.442], [0.76, 1.183, -15.259], [-5.602, 7.404, -15.174], [-3.421, 9.523, -15.165], [3.025, 3.176, -15.195], [-6.613, 12.47, -15.258], [-0.281, 6.159, -15.146], [2.288, 5.625, -14.104], [-0.931, 8.559, -14.046], [-6.825, 15.045, -14.128], [-4.147, 12.177, -14.033], [-8.444, 12.036, -13.856], [-6.185, 10.057, -13.702], [0.077, 3.774, -13.584], [-2.411, 6.129, -13.33], [-10.042, 14.154, -13.251], [-4.191, 8.166, -13.15], [4.175, 4.197, -12.819], [-2.298, 10.462, -12.772], [-0.194, 5.921, -12.778], [-2.885, 3.416, -12.629], [-8.667, 10.225, -12.534], [-7.004, 13.029, -12.463], [-4.298, 5.69, -11.91], [0.196, 2.142, -11.95], [-4.543, 10.555, -11.999], [-8.182, 14.824, -11.542], [-2.075, 6.224, -10.554], [-6.79, 10.438, -10.542], [-2.006, 2.147, -10.454], [-10.042, 10.367, -10.248], [-2.221, 10.426, -10.154], [2.134, 2.094, -10.129], [-2.116, 8.231, -8.908], [-2.026, 4.226, -8.922], [2.091, 4.297, -8.869], [-6.319, 8.415, -8.88], [-6.279, 12.42, -8.863], [-10.389, 12.472, -8.778], [-4.209, 12.466, -7.367], [-8.301, 12.536, -7.331], [0.02, 8.348, -7.456], [-4.22, 8.314, -7.406], [4.184, 4.194, -7.374], [0.009, 4.233, -7.375], [-8.35, 10.406, -5.903], [-8.352, 14.636, -5.89], [-4.182, 6.232, -5.931], [-4.167, 10.384, -5.903], [0.004, 2.123, -5.919], [0.005, 6.304, -5.909], [-6.262, 6.262, -4.428], [-6.262, 10.436, -4.428], [2.087, 6.262, -4.428], [-2.087, 6.262, -4.428], [-6.262, 14.611, -4.428], [-10.436, 14.611, -4.428], [-6.262, 8.349, -2.952], [-6.262, 12.524, -2.952], [-2.087, 4.174, -2.952], [-2.087, 8.349, -2.952], [-10.436, 12.524, -2.952], [2.087, 4.174, -2.952], [0.0, 8.349, -1.476], [-4.174, 8.349, -1.476], [4.174, 4.174, -1.476], [0.0, 4.174, -1.476], [-4.174, 12.524, -1.476], [-8.349, 12.524, -1.476], [-4.174, 6.262, 0.0], [-4.174, 10.436, 0.0], [0.0, 2.087, 0.0], [0.0, 6.262, 0.0], [-8.349, 10.436, 0.0], [-8.349, 14.611, 0.0], [2.087, 6.262, 1.476], [-2.087, 6.262, 1.476], [-6.262, 14.611, 1.476], [-10.436, 14.611, 1.476], [-2.087, 10.436, 1.476], [-6.262, 10.436, 1.476], [-2.087, 4.174, 2.952], [-2.087, 8.349, 2.952], [-10.436, 12.524, 2.952], [2.087, 4.174, 2.952], [-6.262, 8.349, 2.952], [-6.262, 12.524, 2.952], [4.174, 4.174, 4.428], [0.0, 4.174, 4.428], [-4.174, 12.524, 4.428], [-8.349, 12.524, 4.428], [0.0, 8.349, 4.428], [-4.174, 8.349, 4.428], [-0.032, 2.086, 5.912], [-0.027, 6.262, 5.876], [-8.35, 10.425, 5.906], [-8.288, 14.606, 5.883], [-4.144, 6.275, 5.901], [-4.211, 10.436, 5.961], [-6.23, 14.524, 7.427], [-10.393, 14.586, 7.285], [-2.053, 10.486, 7.36], [-6.342, 10.459, 7.48], [2.012, 6.247, 7.373], [-2.062, 6.297, 7.39], [-10.374, 12.518, 8.774], [-2.101, 4.198, 8.822], [2.032, 4.114, 8.821], [-1.979, 8.396, 8.878], [-6.29, 8.32, 8.937], [-6.316, 12.524, 9.03], [0.027, 0.436, 10.079], [-4.112, 8.911, 10.168], [-0.044, 3.423, 10.174], [-4.165, 11.887, 10.446], [-4.107, 4.417, 10.438], [-8.479, 12.894, 10.511], [-2.696, 3.246, 12.389], [-10.096, 14.202, 12.426], [-11.443, 12.15, 12.387], [-3.318, 7.774, 12.47], [-5.662, 6.042, 12.49], [-6.928, 11.4, 12.501], [-8.85, 9.224, 12.554], [-0.613, 4.503, 12.605], [-0.507, 1.76, 12.85], [-5.066, 9.723, 12.975], [-9.225, 11.495, 13.008], [-3.36, 5.471, 13.03], [-7.108, 7.727, 13.207], [1.418, 3.573, 13.383], [-7.484, 13.807, 13.435], [-1.025, 7.203, 13.568], [1.261, 5.819, 14.117], [-8.863, 16.077, 14.134], [-2.714, 9.3, 14.28], [-5.483, 12.083, 14.32], [-4.75, 7.135, 14.804], [-7.658, 10.064, 14.83], [-10.614, 13.377, 14.812], [-1.618, 4.083, 14.916], [1.273, 3.502, 15.709], [-8.266, 12.601, 15.698], [-5.136, 9.649, 15.749], [-2.238, 6.508, 15.752], [-10.446, 10.572, 15.631], [-4.312, 4.38, 15.668], [-0.729, 1.552, 15.896], [-7.238, 7.561, 16.016], [-2.507, 9.249, 16.943], [-5.555, 12.32, 16.942], [-8.67, 15.609, 16.81], [0.795, 6.1, 16.809], [-4.536, 7.411, 17.411], [-7.358, 10.264, 17.416], [-10.641, 13.777, 17.372], [-0.982, 4.149, 17.396], [-6.762, 8.028, 18.728], [-9.687, 11.376, 18.077], [-0.43, 1.829, 18.628], [-3.416, 5.089, 18.112], [-4.609, 10.182, 18.495], [-7.673, 13.425, 18.255], [1.734, 3.993, 18.448], [-1.359, 7.126, 18.27], [-1.523, 9.808, 19.421], [-4.981, 13.275, 19.409], [-7.771, 16.132, 19.348], [1.358, 7.009, 19.362], [-3.54, 7.996, 19.906], [-6.79, 11.252, 19.896], [-9.773, 14.318, 19.867], [-0.466, 5.029, 19.889], [-5.854, 8.928, 20.972], [-9.343, 11.724, 20.78], [0.408, 2.686, 20.922], [-3.069, 5.444, 20.804], [-3.789, 11.002, 20.986], [-7.256, 13.813, 21.078], [2.507, 4.778, 20.945], [-0.987, 7.533, 21.098], [-5.614, 5.937, 22.034], [-8.841, 9.176, 22.014], [-11.877, 12.217, 21.989], [-2.59, 2.924, 22.009], [-3.614, 7.76, 22.526], [-7.008, 11.167, 22.505], [-9.893, 14.04, 22.488], [-0.758, 4.916, 22.507], [-4.618, 10.153, 23.293], [-7.626, 13.438, 23.756], [1.639, 3.919, 23.242], [-1.348, 7.173, 23.81], [-6.665, 8.113, 23.44], [-9.758, 11.306, 23.589], [-0.398, 1.879, 23.408], [-3.495, 5.034, 23.629], [-2.348, 9.547, 24.566], [-5.234, 12.432, 24.532], [-8.621, 15.831, 24.513], [1.039, 6.179, 24.535], [-4.538, 7.204, 25.046], [-7.588, 10.25, 25.008], [-10.806, 13.482, 24.996], [-1.311, 4.0, 25.009], [-5.011, 9.767, 25.942], [-8.471, 12.594, 26.066], [1.248, 3.53, 25.92], [-2.212, 6.341, 26.116], [-7.104, 7.673, 26.216], [-10.562, 10.505, 26.071], [-0.852, 1.432, 26.19], [-4.271, 4.262, 26.158], [-2.466, 9.264, 27.2], [-5.5, 12.346, 27.148], [-8.72, 15.564, 27.134], [0.714, 6.083, 27.156], [-4.419, 7.443, 27.702], [-7.305, 10.366, 27.616], [-10.692, 13.75, 27.636], [-1.127, 4.11, 27.634], [-6.728, 8.068, 28.794], [-9.707, 11.342, 28.354], [-0.491, 1.799, 28.778], [-3.503, 5.078, 28.528], [-4.572, 10.18, 28.714], [-7.659, 13.435, 28.541], [1.618, 3.939, 28.705], [-1.436, 7.151, 28.614], [-1.64, 9.928, 29.808], [-4.852, 13.246, 29.698], [-7.802, 16.189, 29.692], [1.385, 6.968, 29.735], [-3.649, 8.04, 30.384], [-6.686, 11.222, 30.149], [-9.872, 14.382, 30.158], [-0.511, 4.965, 30.193]]}, "structure_relaxed_in_r2scan": {"lattice_angstrom": [[4.174, 4.174, 0.0], [-12.523, 12.523, 0.0], [-0.63, 1.328, 46.444]], "species": ["Rh", "Rh", "Rh", "Rh", "Rh", "Rh", "Rh", "Rh", "Hf", "Hf", "Hf", "Hf", "P", "Rh", "Rh", "Rh", "Hf", "Hf", "Rh", "Rh", "P", "Rh", "Rh", "Rh", "P", "P", "P", "P", "In", "In", "In", "In", "In", "In", "P", "P", "P", "P", "P", "P", "In", "In", "In", "In", "In", "In", "P", "P", "P", "P", "P", "P", "In", "In", "In", "In", "In", "In", "P", "P", "P", "P", "P", "P", "In", "In", "In", "In", "In", "In", "P", "P", "P", "P", "P", "P", "In", "In", "In", "In", "In", "In", "P", "P", "P", "P", "P", "P", "In", "In", "In", "In", "In", "In", "P", "P", "P", "P", "P", "P", "In", "In", "In", "In", "In", "In", "P", "P", "P", "P", "P", "P", "In", "In", "In", "In", "In", "In", "P", "Rh", "P", "P", "P", "P", "P", "Rh", "Hf", "Hf", "Rh", "Rh", "Rh", "P", "Hf", "Hf", "Rh", "Rh", "Rh", "Rh", "Hf", "Hf", "Hf", "Hf", "Rh", "Rh", "Rh", "Rh", "Rh", "Rh", "Rh", "Rh", "Hf", "Hf", "Hf", "Hf", "Rh", "Rh", "Rh", "Rh", "Hf", "Hf", "Hf", "Hf", "Rh", "Rh", "Rh", "Rh", "Rh", "Rh", "Rh", "Rh", "Hf", "Hf", "Hf", "Hf", "Rh", "Rh", "Rh", "Rh", "Rh", "Rh", "Rh", "Rh", "Hf", "Hf", "Hf", "Hf", "Rh", "Rh", "Rh", "Rh", "Hf", "Hf", "Hf", "Hf", "Rh", "Rh", "Rh", "Rh", "Rh", "Rh", "Rh", "Rh", "Hf", "Hf", "Hf", "Hf", "Rh", "Rh", "Rh", "Rh", "Rh", "Rh", "Rh", "Rh", "Hf", "Hf", "Hf", "Hf", "Rh", "Rh", "Rh", "Rh", "Hf", "Hf", "Hf", "Hf", "Rh", "Rh", "Rh", "Rh", "Rh", "Rh", "Rh", "Rh", "Hf", "Hf", "Hf", "Hf"], "cartesian_positions_angstrom": [[-2.456, 4.105, -15.333], [-8.633, 10.301, -15.382], [0.704, 1.225, -15.223], [-5.669, 7.404, -15.159], [-3.472, 9.493, -15.146], [2.973, 3.206, -15.256], [-6.619, 12.432, -15.22], [-0.371, 6.08, -15.134], [2.242, 5.627, -14.14], [-0.931, 8.548, -14.067], [-6.808, 15.106, -14.122], [-4.194, 12.201, -13.928], [-8.492, 12.104, -13.877], [-6.168, 10.012, -13.714], [0.095, 3.739, -13.59], [-2.415, 6.049, -13.268], [-10.004, 14.192, -13.255], [-4.226, 8.025, -13.149], [4.122, 4.193, -12.859], [-2.284, 10.402, -12.772], [-0.183, 5.884, -12.8], [-2.882, 3.387, -12.623], [-8.593, 10.3, -12.52], [-7.014, 13.095, -12.489], [-4.324, 5.552, -11.851], [0.233, 2.109, -11.924], [-4.514, 10.384, -11.999], [-8.188, 14.86, -11.518], [-2.139, 6.298, -10.54], [-6.733, 10.447, -10.544], [-1.981, 2.18, -10.446], [-10.026, 10.336, -10.28], [-2.204, 10.466, -10.164], [2.148, 2.098, -10.12], [-2.117, 8.287, -8.894], [-2.027, 4.267, -8.924], [2.088, 4.306, -8.877], [-6.307, 8.439, -8.873], [-6.277, 12.42, -8.851], [-10.386, 12.453, -8.815], [-4.2, 12.466, -7.368], [-8.312, 12.533, -7.334], [0.031, 8.358, -7.448], [-4.212, 8.328, -7.393], [4.192, 4.191, -7.389], [0.006, 4.236, -7.377], [-8.354, 10.407, -5.899], [-8.353, 14.636, -5.896], [-4.184, 6.243, -5.924], [-4.167, 10.397, -5.892], [0.007, 2.12, -5.925], [0.007, 6.309, -5.906], [-6.262, 6.262, -4.428], [-6.262, 10.436, -4.428], [2.087, 6.262, -4.428], [-2.087, 6.262, -4.428], [-6.262, 14.611, -4.428], [-10.436, 14.611, -4.428], [-6.262, 8.349, -2.952], [-6.262, 12.524, -2.952], [-2.087, 4.174, -2.952], [-2.087, 8.349, -2.952], [-10.436, 12.524, -2.952], [2.087, 4.174, -2.952], [0.0, 8.349, -1.476], [-4.174, 8.349, -1.476], [4.174, 4.174, -1.476], [0.0, 4.174, -1.476], [-4.174, 12.524, -1.476], [-8.349, 12.524, -1.476], [-4.174, 6.262, 0.0], [-4.174, 10.436, 0.0], [0.0, 2.087, 0.0], [0.0, 6.262, 0.0], [-8.349, 10.436, 0.0], [-8.349, 14.611, 0.0], [2.087, 6.262, 1.476], [-2.087, 6.262, 1.476], [-6.262, 14.611, 1.476], [-10.436, 14.611, 1.476], [-2.087, 10.436, 1.476], [-6.262, 10.436, 1.476], [-2.087, 4.174, 2.952], [-2.087, 8.349, 2.952], [-10.436, 12.524, 2.952], [2.087, 4.174, 2.952], [-6.262, 8.349, 2.952], [-6.262, 12.524, 2.952], [4.174, 4.174, 4.428], [0.0, 4.174, 4.428], [-4.174, 12.524, 4.428], [-8.349, 12.524, 4.428], [0.0, 8.349, 4.428], [-4.174, 8.349, 4.428], [-0.036, 2.085, 5.908], [-0.007, 6.264, 5.873], [-8.357, 10.427, 5.904], [-8.286, 14.61, 5.881], [-4.13, 6.274, 5.901], [-4.206, 10.437, 5.954], [-6.233, 14.516, 7.428], [-10.395, 14.602, 7.276], [-2.042, 10.485, 7.35], [-6.342, 10.468, 7.466], [2.02, 6.251, 7.392], [-2.039, 6.292, 7.386], [-10.376, 12.528, 8.752], [-2.074, 4.207, 8.836], [2.036, 4.106, 8.836], [-1.951, 8.397, 8.873], [-6.283, 8.329, 8.918], [-6.324, 12.525, 9.03], [0.036, 0.414, 10.075], [-4.086, 8.901, 10.143], [-0.035, 3.377, 10.191], [-4.156, 11.906, 10.45], [-4.073, 4.457, 10.436], [-8.504, 12.859, 10.513], [-2.721, 3.247, 12.38], [-10.068, 14.204, 12.439], [-11.444, 12.187, 12.355], [-3.322, 7.762, 12.486], [-5.67, 6.111, 12.472], [-6.91, 11.385, 12.538], [-8.864, 9.259, 12.563], [-0.643, 4.467, 12.607], [-0.509, 1.754, 12.876], [-5.029, 9.752, 12.929], [-9.219, 11.514, 12.936], [-3.427, 5.458, 12.978], [-7.159, 7.72, 13.213], [1.452, 3.576, 13.328], [-7.458, 13.841, 13.412], [-1.017, 7.146, 13.586], [1.247, 5.794, 14.106], [-8.845, 16.069, 14.15], [-2.673, 9.307, 14.267], [-5.479, 12.142, 14.347], [-4.759, 7.18, 14.799], [-7.636, 10.088, 14.819], [-10.611, 13.408, 14.831], [-1.604, 4.061, 14.943], [1.307, 3.525, 15.677], [-8.216, 12.678, 15.718], [-5.118, 9.674, 15.716], [-2.207, 6.525, 15.785], [-10.371, 10.632, 15.612], [-4.296, 4.429, 15.66], [-0.711, 1.575, 15.917], [-7.288, 7.528, 15.967], [-2.499, 9.227, 16.934], [-5.59, 12.356, 16.96], [-8.614, 15.595, 16.802], [0.778, 6.13, 16.788], [-4.596, 7.423, 17.387], [-7.338, 10.225, 17.401], [-10.694, 13.807, 17.381], [-0.958, 4.097, 17.405], [-6.849, 7.951, 18.749], [-9.601, 11.462, 18.034], [-0.538, 1.72, 18.683], [-3.345, 5.158, 18.06], [-4.664, 10.131, 18.475], [-7.665, 13.463, 18.319], [1.676, 3.928, 18.424], [-1.33, 7.145, 18.3], [-1.504, 9.78, 19.412], [-5.011, 13.311, 19.411], [-7.729, 16.101, 19.368], [1.313, 7.042, 19.369], [-3.562, 8.006, 19.904], [-6.775, 11.234, 19.912], [-9.807, 14.338, 19.89], [-0.456, 4.99, 19.898], [-5.91, 8.874, 20.984], [-9.346, 11.723, 20.79], [0.339, 2.616, 20.957], [-3.087, 5.432, 20.8], [-3.846, 10.944, 20.959], [-7.25, 13.82, 21.102], [2.436, 4.71, 20.936], [-0.993, 7.525, 21.095], [-5.638, 5.951, 22.018], [-8.821, 9.148, 22.014], [-11.907, 12.228, 21.997], [-2.581, 2.893, 22.0], [-3.584, 7.733, 22.51], [-7.047, 11.202, 22.505], [-9.866, 13.999, 22.495], [-0.805, 4.939, 22.499], [-4.704, 10.069, 23.254], [-7.551, 13.519, 23.802], [1.534, 3.817, 23.212], [-1.275, 7.246, 23.834], [-6.712, 8.06, 23.463], [-9.711, 11.343, 23.575], [-0.468, 1.813, 23.451], [-3.458, 5.083, 23.6], [-2.381, 9.575, 24.564], [-5.207, 12.394, 24.544], [-8.687, 15.85, 24.533], [1.045, 6.122, 24.538], [-4.524, 7.19, 25.057], [-7.605, 10.258, 25.021], [-10.798, 13.448, 25.022], [-1.354, 4.002, 25.017], [-5.012, 9.766, 25.934], [-8.423, 12.632, 26.092], [1.22, 3.506, 25.915], [-2.179, 6.381, 26.12], [-7.093, 7.674, 26.236], [-10.517, 10.553, 26.057], [-0.867, 1.421, 26.22], [-4.226, 4.304, 26.116], [-2.452, 9.242, 27.178], [-5.514, 12.369, 27.149], [-8.701, 15.532, 27.133], [0.68, 6.102, 27.14], [-4.466, 7.484, 27.711], [-7.28, 10.328, 27.618], [-10.736, 13.764, 27.644], [-1.112, 4.076, 27.625], [-6.822, 7.979, 28.856], [-9.617, 11.414, 28.334], [-0.57, 1.709, 28.844], [-3.44, 5.165, 28.474], [-4.597, 10.161, 28.699], [-7.579, 13.493, 28.551], [1.582, 3.913, 28.661], [-1.392, 7.205, 28.607], [-1.657, 9.832, 29.783], [-4.889, 13.293, 29.741], [-7.752, 16.138, 29.719], [1.304, 6.998, 29.713], [-3.711, 8.034, 30.418], [-6.678, 11.214, 30.128], [-9.884, 14.407, 30.178], [-0.507, 4.945, 30.163]]}}], "notes_on_the_results": {"notes": ["in cells 1 and 2 the two interfaces together are rich in the semiconductor's anions, as the search could choose among a face's endings and add atoms; a real contact with fewer to draw on could have another barrier", "in 1 of its 2 cells the two crystals have mixed, so the interface isn't abrupt: the barrier there is that of the mixed layer found, and not of the contact's own crystal and face, and the interface energy includes the heat of that reaction, as far as this thin cell and short search let it go", "the search could add or remove atoms at the chemical potentials given, as if from a reservoir, and the interface energy includes what that gained; had the two crystals been their only source, with pure elements left over, the same cells would give 0.93 J/m², or less if those elements reacted in turn"]}, "run_times": ["structure search with the learned potential PET-MAD, 2 runs (196 to 238 atoms): 1,372 to 1,566 s each on 16 vCPUs (AMD EPYC).", "r²SCAN relaxation in our DFT code, 2 runs (196 to 238 atoms): 256 to 595 s each on 60 vCPUs (Intel Xeon).", "r²SCAN single point in our DFT code (196 atoms): 985 s on 60 vCPUs (Intel Xeon).", "r²SCAN single point in our DFT code (238 atoms): 381 s on 60 vCPUs (AMD EPYC)."]}